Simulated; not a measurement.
{"formula": "Sr3Sn2O7", "space_group": "I4/mmm", "property": "effective masses", "method": {"name": "r²SCAN without spin–orbit coupling or phonons, as the bare bands' conductivity masses, averaged over each edge's carriers at 300 K", "program": "The DFT code and BoltzTraP2 26.3.1", "known_error": "In our tests against HSE06 with spin–orbit coupling, r²SCAN's mean masses were 8% off for the electrons of 12 semiconductors and 13% off for the holes of nine, which were mostly too light."}, "notes": ["A carrier's mass is the harmonic mean over directions.", "The distance to the next band is the least at one k-point, among the states within 0.1 eV of the edge.", "Coordinates of k are in the reciprocal axes of the conventional cell.", "The remaining notes are on the crystal's structure and ground state.", "The gap in r²SCAN is typically 20 to 30% too narrow, by our tests."], "values": {"electron_mass_mₑ": 0.35, "electron_masses_by_direction_mₑ": {"in the ab plane": 0.31, "along c": 0.48}, "electron_density_of_states_mass_mₑ": 0.35, "effective_density_of_conduction_states_at_300_K_per_cm3": 5.3e+18, "conduction_bottom_at": "Γ", "distance_to_the_next_conduction_band_eV": 2.05, "hole_mass_mₑ": 1.9, "hole_masses_by_direction_mₑ": {"in the ab plane": 3.0, "along c": 1.1}, "hole_density_of_states_mass_mₑ": 3.2, "effective_density_of_valence_states_at_300_K_per_cm3": 1.5e+20, "valence_top_at": "zone-boundary point k = (0.5, 0.5, 0)", "distance_to_the_next_valence_band_eV": 0.03}, "structure": {"cell": {"a": 4.063, "c": 20.671}, "sites": [["Sr", "2a", 0, 0, 0], ["Sr", "4e", 0, 0, 0.1857], ["Sn", "4e", 0, 0, 0.4011], ["O", "2b", 0, 0, 0.5], ["O", "4e", 0, 0, 0.3021], ["O", "8g", 0, 0.5, 0.097]], "relaxed_in": "r²SCAN", "starting_structure": "a calculated one from the Alexandria database"}, "ground_state": {"method": "r²SCAN", "program": "dft", "energy_above_hull_meV_per_atom": 14, "magnetic_order": "none"}, "notes_on_the_results": {"notes": ["The remaining notes are on the crystal's structure and ground state.", "Another structure of this formula, one from the Materials Project in space group Cmcm, lies 13 meV per atom below the crystal."]}, "run_times": {"this_property": ["r²SCAN single point with band energies, 2 runs (12 atoms, 64 k-points): 8 s (bands at 40 k-points) and 11 s (bands at 80 k-points) on 4 vCPUs (AMD EPYC).", "r²SCAN single point with band energies, 4 runs (12 atoms, 64 k-points): from 8 s (bands at 169 k-points) to 12 s (bands at 320 k-points) on 16 vCPUs (AMD EPYC), summing to 40 s.", "BoltzTraP2, band interpolation and Boltzmann transport (12 atoms, 6 bands, 426 irreducible k-points): 20 s on 4 vCPUs (AMD EPYC).", "Together these used 13 vCPU-minutes."]}}